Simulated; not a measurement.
{"formula": "BiInTeS2", "space_group": "P2_1/m", "property": "orbital make-up of the electronic states", "method": {"name": "r²SCAN+rVV10, with Löwdin's projections of the states", "program": "our DFT code", "known_error": "In our tests on 61 crystals, our DFT code and VASP agreed within 0.05 eV on a centre and 1 point on a share nine times in ten, but another choice of orbitals often changes a share by 10 to 60% of itself, and typically moves a centre by 0.1 eV, or by 0.3 for an early metal's d and 0.7 for a metal's p."}, "notes": ["Our DFT code projects the states on free atoms' orbitals, made orthogonal by Löwdin's method, and our own script averages over energy, so counts and shares are approximate.", "A shell's centre is the mean energy of the middle 80% of its filled states, over all its element's atoms, and its marks are the means around their 10% and 90% points. Its count includes its share of the bonds, so a formally empty shell has one too.", "Energies are from the valence-band top, and states are counted down to −17 eV. A shell may have gaps between its marks, so its centre is a mean and needn't be a level. Weight in a distant band can pull a mark far out, and the centre too.", "The shares of the highest filled and the lowest empty state are means over any states that are degenerate with them. Those within 0.3 eV can differ, since a flatter band nearby can outweigh that state.", "The rest of the states lies in shells that aren't named, such as most elements' outer s, or in no orbital, as between the atoms.", "These states are calculated without spin–orbit coupling, which would split Bi 6p, In 5p and Te 5p.", "The remaining notes are on the crystal's structure and ground state.", "With spin–orbit coupling a gap in r²SCAN+rVV10 is usually too narrow, so it needn't be nearer the real one than the gap without."], "caution": "The crystal's structure or ground state is in some doubt; see the notes after the results.", "values": {"filled_shells": {"Bi 6s": {"electrons_per_atom": 2.0, "centre_eV": -10.2, "lower_mark_eV": -13.2, "upper_mark_eV": -4.2}, "Bi 6p": {"electrons_per_atom": 2.3, "centre_eV": null, "lower_mark_eV": null, "upper_mark_eV": -1.4}, "In 5s": {"electrons_per_atom": 1.0, "centre_eV": -5.99, "lower_mark_eV": -12.3, "upper_mark_eV": -2.9}, "In 5p": {"electrons_per_atom": 1.6, "centre_eV": null, "lower_mark_eV": null, "upper_mark_eV": -1.4}, "Te 5s": {"electrons_per_atom": 1.8, "centre_eV": -10.04, "lower_mark_eV": -11.2, "upper_mark_eV": -6.8}, "Te 5p": {"electrons_per_atom": 4.4, "centre_eV": -1.37, "lower_mark_eV": -4.1, "upper_mark_eV": -0.3}, "S 3p": {"electrons_per_atom": 4.6, "centre_eV": -2.66, "lower_mark_eV": -5.5, "upper_mark_eV": -0.7}}, "shares_within_0.3_eV_of_the_valence_band_top_percent": {"Te 5p": 54, "S 3p": 34, "Bi 6s": 6, "Bi 6p": 2, "In 5p": 1, "In 5s": 1, "the rest": 2}, "shares_within_0.3_eV_of_the_conduction_band_bottom_percent": {"In 5s": 28, "Bi 6p": 26, "S 3p": 25, "Te 5p": 5, "In 5p": 4, "Te 5s": 3, "Bi 6s": 1, "the rest": 7}, "shares_of_the_highest_filled_state_percent": {"Te 5p": 53, "S 3p": 38, "Bi 6s": 4, "In 5s": 1, "In 5p": 1, "Bi 6p": 1, "the rest": 2}, "shares_of_the_lowest_empty_state_percent": {"In 5s": 28, "Bi 6p": 26, "S 3p": 24, "In 5p": 5, "Te 5s": 5, "Te 5p": 4, "Bi 6s": 1, "the rest": 7}}, "structure": {"cell": {"a": 6.748, "b": 5.321, "c": 7.947, "beta": 96.66}, "sites": [["Bi", "2e", 0.2416, 0.25, 0.4084], ["In", "2e", 0.1172, 0.25, 0.8619], ["Te", "2e", 0.4946, 0.25, 0.7628], ["S", "2e", 0.9015, 0.25, 0.5711], ["S", "2e", 0.9453, 0.25, 0.1215]], "relaxed_in": "r²SCAN+rVV10", "starting_structure": "a calculated one from the Alexandria database"}, "ground_state": {"method": "r²SCAN+rVV10", "program": "our DFT code", "energy_above_hull_meV_per_atom": 110, "magnetic_order": "none"}, "notes_on_the_results": {"notes": ["Part of Bi 6p lies far down, among the s bands, which pull its lower mark down to −10.1 eV, and can pull its centre too, which comes out at −3.67 eV, so neither is given as a value.", "Part of In 5p lies far down, among the s bands, which pull its lower mark down to −13.1 eV, and can pull its centre too, which comes out at −5.75 eV, so neither is given as a value.", "The remaining notes are on the crystal's structure and ground state.", "Spin–orbit coupling narrows the gap in r²SCAN+rVV10 little, if at all. In our tests on such compounds of Pb, Bi or Po, that gap was typically 20 to 30% narrower than HSE06's, which may itself be too wide."]}, "run_times": {"this_property": ["Our DFT code, r²SCAN+rVV10 single point with density of states (10 atoms, 80 k-points, 693-point k-mesh for the density of states): 26 s on 16 vCPUs (AMD EPYC)."]}}